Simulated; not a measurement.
{"title": "Selective deposition: binding and first reactions of RuO₄ [ruthenium tetroxide] on amorphous InGaZnO₄ with 6.9 OH per nm²", "notation": "A star marks what is bound to the surface.", "series": [{"series": "Selective deposition: RuO₄ [ruthenium tetroxide] on each surface", "what_changes": "the surface"}, {"series": "Selective deposition: each precursor on amorphous InGaZnO₄ with 6.9 OH per nm²", "what_changes": "the precursor"}], "method": {"slab": "The slab was cut from a glass that the learned potential PET-MAD-S 1.6 quenched from the melt, and that r²SCAN+rVV10 relaxed to zero stress. Its lower part is held, and carries three split water molecules. That potential placed the water, and annealed the slab, and r²SCAN+rVV10 then chose among several forms. For this record DFT relaxed all but the 49 held atoms of the slab's 105 (Ga₁₂In₁₂Zn₁₂H₁₄O₅₅), in a periodic cell of 10.83 by 10.76 Å at 88° (1.16 nm²) that is 30 Å high.", "dft": "Plane-wave PAW DFT, with a cutoff of 540 eV (around which the plane waves fade out), the Γ point alone, Gaussian smearing of 0.01 eV and a dipole correction. Each gas is one molecule in a box, at the same cutoff. Structures were converged on r²SCAN+rVV10's own forces, to 0.03 eV/Å unless a doubt says otherwise, by our optimiser, in which a learned potential only chooses the next point. Each energy is then a single point with a search for lower electronic states, magnetic ones included. The values in HSE06-D3(BJ), optB88-vdW and rev-vdW-DF2 are such single points on r²SCAN+rVV10's structures, and not those methods' own minima or saddles. The values on a finer k-mesh are single points on the same structures. ωB97M-V was run only where r²SCAN+rVV10 gives the slab a gap of over 1.2 eV in all the states concerned.", "search_for_poses": "Poses of the whole molecule were proposed by the learned potential PET-MAD-S 1.6.0 and another learned potential, from 208 starts and by brief heating. DFT relaxed 6 of the lowest. The bound state is the lowest that stayed whole, of those and of the reactions' own starts, and a lower one may exist.", "search_for_reactions": "The sorts of reaction were chosen by rule, from the molecule's groups and the face's sites. Each was searched with the potential PET-MAD (PET-MAD-S 1.6, learned from r²SCAN without spin), with D3(BJ) added, from many docked starts at a few sites of each kind and from the lowest poses, by climbing from half-made bonds and by driving them. A second search with a learned potential proposed further paths. DFT followed the likeliest paths of the likeliest sorts, going by their tops and by how firmly their products are held. A product is its own path's, and a lower one may lie at another site. A saddle has a negative curvature in DFT, and was followed down on both sides. No barrier was searched for between the gas, the bound state and a path's own start. A lower path, or another reaction altogether, may exist.", "warnings": "The optimiser's points go through the program's interface for dynamics, which can warn of a trajectory's energy whenever the search jumps to an unrelated structure. A real change of electronic state at a given structure shows against its single point, and is then listed as a doubt.", "states": "All of these are r²SCAN+rVV10's, unless a key names another method. An atom's number is its place in the cell, and a bonded neighbour is any atom within about 1.3 times the sum of the covalent radii, which at a saddle can be a mere contact. Energies count from the surface before the step, with any arriving gas far away. An imaginary wavenumber is from DFT's curvature along a direction that the optimiser's model gave, so its size is a lower limit. Atoms' moments are Hirshfeld's. A slab's gap and edges are those of the whole thin slab at its k-points, surface states and underside included, so they aren't the material's own. Where a molecule has no bound empty level, its LUMO is a state of its box. The dipole is the whole cell's, and is positive where its positive end is on top. Lists of vibrations hold the other atoms still, and so can give a smaller imaginary one. Positions are those of the molecule and the atoms that hold it, with the vacuum along +z."}, "known_errors": ["This method's transition states missed our check against measurements: r²SCAN+rVV10 put 18 of 19, mostly of small molecules on silicon and metals, lower against the gas than experiments do, and was off by 0.38 eV on average (76% of their mean size, or 3.7 decades in a rate at 250 °C), and rev-vdW-DF2 by 0.30 eV (59%). A second check judged r²SCAN+rVV10's mean errors by pass marks that we fixed beforehand. Its measurements are mostly of small molecules, and its desorptions mostly of weakly bound ones, near 200 K. The 55 free-energy barriers to desorption from metals were 22% off, mostly too high, which passes, but is no better than guessing one value for all (rev-vdW-DF2 was 30% off, mostly too low, and misses). Without Au and Ag r²SCAN+rVV10's error is 32%, which would miss. The 31 on bare oxides and graphite were 18% off, which passes (rev-vdW-DF2 was 29% off, and misses). The 20 prefactors of desorption were 1.5 decades off, mostly too high, which only just passes, but is no better than guessing one value for all. The 16 free-energy barriers to a first reaction on metals were 26% off, mostly too low, which misses (rev-vdW-DF2 was 26% off, mostly too low, and misses). The 14 free-energy barriers to a layer's decomposition on metals were 51% off, mostly too high, which misses, and is no better than guessing one value for all (rev-vdW-DF2 was 50% off, and misses). The worst was four times too high, in a perfect layer that left its fragments no free site, and 3 more layers gave no value. The 10 chances that a precursor reacts at a collision were 4.2 decades off, too high in 8, which misses, and is no better than guessing one value for all (rev-vdW-DF2 was 4.0 decades off, too high in 8, and misses). About half of those references are our estimates from the dose that saturates a face, whereas the calculation is for its best site. The 12 chances that H₂ or CH₄ reacts at a collision with a metal were 1.6 decades off, too high in 12, which passes (rev-vdW-DF2 was 1.0 decades off, too high in 10, and passes). The 43 full layers' densities were 27% off, which misses. On metals the outcome was right for 42 of 43 molecules that react on heating, and 18 of 27 that leave whole, which misses. Another 5 of its slowest cases hadn't ended. No rate was checked for a precursor of Mo, Ru or Hf, on a native oxide, or for any precursor on a layer.", "In r²SCAN+rVV10, 39 bound states moved by 0.02 eV on average (1% of the binding), and by 0.2 eV at most. The tops of 34 fastest reactions moved by 0.11 eV (11% of the barrier): four were lower by 0.1 to 0.5 eV, and three were higher, the worst by 0.8 and 1.2 eV. Once a slower reaction's top fell by 0.5 eV, which made it the fastest. Both searches share their potentials and their rules for sites, so they can miss the same path.", "Outside the rates, energies are electronic ones, extrapolated to no smearing, with no zero-point, thermal or entropy terms and no spin–orbit coupling. They hold for this slab and coverage, and the slab's size wasn't varied for this case.", "The face is one ideal slab, without steps, defects or impurities other than any that its description names, and it carries one such molecule in each cell.", "These are calculated steps on ideal slabs, and no forecast of whether or where a film grows, even where the methods agree. A rule that we built on such steps called 22 of 50 published cases of selective deposition rightly (44%), where always saying “no selectivity” gets 25.", "The InGaZnO₄ slab isn't in its lowest form. The values here count from the slab as it was prepared, unless they say otherwise."], "binding": {"value": {"quantity": "adsorption energy, which is negative where it binds. With its sign turned it's the barrier to desorption, if none lies in the way of adsorption", "eV": {"r²SCAN+rVV10": -0.91, "HSE06-D3(BJ)": -0.83, "optB88-vdW": -0.82, "rev-vdW-DF2": -0.64, "r²SCAN+rVV10 on a finer k-mesh": -0.92}, "agreement": "The slab's 4 methods with dispersion agree on the sign, and span 0.27 eV, or 30% of r²SCAN+rVV10's value."}, "relaxed_poses_above_the_lowest_in_r²SCAN+rVV10_eV": "0.00, 0.06, 0.12, 0.13, 0.14, 0.17. These are the relaxations' own energies, before any search for a lower magnetic state.", "held_by": "1 bond between its Ru and the face's O and 1 hydrogen bond between its O and the face's H", "shortest_distances_Å": {"its Ru to the face's O": 2.38, "its O to the face's H": 1.82}, "states": {"the surface alone": {"bonded_neighbours_Å": {"O97": "H98 0.96, Ga83 1.82", "H105": "O76 0.96"}, "bader_charges_e": {"O97": -1.25, "H105": 0.6}, "gap_eV": {"r²SCAN+rVV10": 1.91, "HSE06-D3(BJ)": 3.06}, "band_edges_from_the_vacuum_eV": {"r²SCAN+rVV10": {"highest_filled": -5.87, "lowest_empty": -3.96}, "HSE06-D3(BJ)": {"highest_filled": -6.7, "lowest_empty": -3.64}}, "dipole_e_Å": -0.32}, "the free molecule": {"bonded_neighbours_Å": {"Ru106": "O110 1.68, O107 1.68, O109 1.68, O108 1.68", "O108": "Ru106 1.68"}, "bader_charges_e": {"Ru106": 2.42, "O108": -0.61}, "homo_lumo_gap_eV": {"r²SCAN+rVV10": 3.5, "HSE06-D3(BJ)": 4.49}}, "the bound molecule": {"bonded_neighbours_Å": {"O97": "H98 0.97, Ga83 1.83, Ru106 2.38", "H105": "O76 0.97", "Ru106": "O110 1.68, O107 1.69, O109 1.70, O108 1.71, O97 2.38", "O108": "Ru106 1.71"}, "bader_charges_e": {"O97": -1.25, "H105": 0.62, "Ru106": 2.45, "O108": -0.69, "sum over the atoms from the gas": -0.14}, "gap_eV": {"r²SCAN+rVV10": 0.49, "HSE06-D3(BJ)": 1.44}, "dipole_e_Å": -0.34}}, "vibrations": {"method": "r²SCAN+rVV10, harmonic, with imaginary wavenumbers written as negative", "moving_atoms": "H2O5Ru", "zero_point_energy_less_the_reactants_eV": 0.05, "wavenumbers_per_cm": [3597, 3453, 1031, 990, 961, 942, 916, 913, 617, 548, 542, 411, 382, 369, 333, 314, 258, 228, 154, 98, 69, 64, 56, 23]}, "positions_Å": "O76 3.64 3.27 16.26; Ga83 6.72 -1.61 15.54; O97 5.77 -1.73 17.10; H98 5.98 -2.54 17.59; H105 4.06 2.99 17.08; Ru106 5.12 0.39 17.97; O107 6.79 0.40 18.23; O108 4.63 1.95 18.47; O109 4.67 0.38 16.34; O110 4.26 -0.66 18.96"}, "reactions": [{"sort": "addition of the face's O–H to its oxo ligand", "equation": "O–H* + RuO₄ → O–RuO₃(OH)* (path 1 of 2)", "reacting_bonds": {"where_the_path's_search_began": "at an OH bonded to two Zn, with that group's own hydrogen, from a start that also touches an OH bonded to one Ga and one In", "bonds_to_form": ["H99–O107", "Ru106–O61"], "bonds_to_break": ["O61–H99"], "pairs_that_the_search_drew_together": ["Ru106–O103"]}, "outcome": "One saddle was found on the path. The product has a lower form, which a learned potential found and DFT relaxed, and the way to it wasn't calculated. The reaction energy is that form's.", "values": [{"quantity": "barrier, from the bound molecule to the highest saddle", "eV": {"r²SCAN+rVV10": 1.6, "HSE06-D3(BJ)": 2.12, "optB88-vdW": 1.74, "rev-vdW-DF2": 1.73, "r²SCAN+rVV10 on a finer k-mesh": 1.6}, "agreement": "The slab's 4 methods with dispersion span 0.52 eV, or 32% of r²SCAN+rVV10's value."}, {"quantity": "energy of the highest saddle, from the reactants apart", "eV": {"r²SCAN+rVV10": 0.68, "HSE06-D3(BJ)": 1.29, "optB88-vdW": 0.92, "rev-vdW-DF2": 1.1, "r²SCAN+rVV10 on a finer k-mesh": 0.68}, "agreement": "The slab's 4 methods with dispersion agree on the sign, and span 0.61 eV, or 90% of r²SCAN+rVV10's value."}, {"quantity": "reaction energy with all the products on the surface, from the reactants apart", "eV": {"r²SCAN+rVV10": -0.75, "HSE06-D3(BJ)": -0.57, "optB88-vdW": -0.55, "rev-vdW-DF2": -0.38, "r²SCAN+rVV10 on a finer k-mesh": -0.74}, "agreement": "The slab's 4 methods with dispersion agree on the sign, and span 0.37 eV, or 49% of r²SCAN+rVV10's value."}], "notes": ["HSE06-D3(BJ)'s values are less sure, since the program warned of the saddle (dispersion reference change)."], "states": [{"state": "the path's start", "is": "a minimum", "energy_eV": -0.62, "lengths_Å": {"H99–O107": 3.11, "Ru106–O61": 2.38, "O61–H99": 0.97, "Ru106–O103": 3.49}, "bonded_neighbours_Å": {"O61": "H99 0.97, Zn60 2.02, Zn75 2.02, Ru106 2.38", "H99": "O61 0.97", "O103": "H104 0.97, Ga84 1.93, In31 2.21", "Ru106": "O108 1.69, O110 1.69, O109 1.70, O107 1.71, O61 2.38", "O107": "Ru106 1.71, Zn73 2.14"}, "bader_charges_e": {"O61": -1.2, "H99": 0.58, "O103": -1.25, "Ru106": 2.44, "O107": -0.73, "sum over the atoms from the gas": -0.19}, "gap_eV": {"r²SCAN+rVV10": 0.35, "HSE06-D3(BJ)": 1.16}, "dipole_e_Å": -0.4, "other_bonds_since_the_reactants": "Ga58–O67 and Zn73–O107 formed, and O67–Zn73 parted"}, {"state": "the saddle", "is": "a saddle", "energy_eV": 0.68, "lengths_Å": {"H99–O107": 1.24, "Ru106–O61": 2.04, "O61–H99": 1.19, "Ru106–O103": 2.79}, "angles_deg": {"O61–H99–O107": 135, "H99–O61–Ru106": 74}, "imaginary_wavenumber_per_cm": 1307, "bonded_neighbours_Å": {"O61": "H99 1.19, Ru106 2.04, Zn60 2.04, Zn75 2.12", "H99": "O61 1.19, O107 1.24", "O103": "H104 0.97, Ga84 1.99, In31 2.24", "Ru106": "O110 1.68, O109 1.71, O108 1.71, O107 1.90, O61 2.04", "O107": "H99 1.24, Ru106 1.90, Zn73 2.03"}, "bader_charges_e": {"O61": -1.12, "H99": 0.61, "O103": -1.25, "Ru106": 2.4, "O107": -0.98, "sum over the atoms from the gas": -0.44}, "gap_eV": {"r²SCAN+rVV10": 0.32, "HSE06-D3(BJ)": 0.94}, "dipole_e_Å": -0.5, "other_bonds_since_the_reactants": "Ga58–O67 and Zn73–O107 formed, and O67–Zn73 parted"}, {"state": "the path's end", "is": "a minimum", "energy_eV": -0.43, "lengths_Å": {"H99–O107": 1.0, "Ru106–O61": 1.85, "O61–H99": 2.55, "Ru106–O103": 3.39}, "bonded_neighbours_Å": {"O61": "Ru106 1.85, Zn75 1.98, Zn60 1.98", "H99": "O107 1.00", "O103": "H104 0.97, Ga84 1.92, In31 2.19", "Ru106": "O110 1.68, O108 1.69, O109 1.71, O61 1.85, O107 2.07", "O107": "H99 1.00, Zn73 1.96, Ru106 2.07"}, "bader_charges_e": {"O61": -1.0, "H99": 0.63, "O103": -1.25, "Ru106": 2.43, "O107": -1.15, "sum over the atoms from the gas": -0.5}, "gap_eV": {"r²SCAN+rVV10": 0.59, "HSE06-D3(BJ)": 1.39}, "dipole_e_Å": -0.59, "other_bonds_since_the_reactants": "Ga58–O67 and Zn73–O107 formed, and O67–Zn73 and Zn75–O100 parted"}, {"state": "the settled product", "bonded_neighbours_Å": {"O61": "Ru106 1.73, Zn60 2.01", "H99": "O107 1.01", "O103": "H104 0.97, Ga84 1.91, In31 2.18", "Ru106": "O110 1.68, O109 1.69, O108 1.69, O61 1.73, O107 2.39", "O107": "H99 1.01, Zn75 1.96, Zn73 2.00, Ru106 2.39"}, "bader_charges_e": {"O61": -0.81, "H99": 0.64, "O103": -1.24, "Ru106": 2.45, "O107": -1.24}, "gap_eV": {"r²SCAN+rVV10": 0.74, "HSE06-D3(BJ)": 1.58}, "dipole_e_Å": -0.58}], "vibrations_at_its_top": {"method": "r²SCAN+rVV10, harmonic, with imaginary wavenumbers written as negative", "moving_atoms": "H2O5Ru", "zero_point_energy_less_the_reactants_eV": -0.1, "wavenumbers_per_cm": [3691, 1784, 1105, 960, 914, 879, 834, 739, 618, 492, 438, 414, 378, 349, 343, 315, 266, 183, 145, 122, 99, 84, 57, -1312]}, "positions_Å": {"the saddle": "In31 2.33 5.42 13.28; Zn60 4.12 8.63 14.11; O61 3.21 9.02 15.90; Zn73 -0.12 8.46 16.68; Zn75 1.84 10.35 14.98; Ga84 0.11 5.33 15.68; H99 2.36 9.14 16.73; O103 1.46 6.61 14.97; H104 1.10 7.44 14.63; Ru106 3.26 7.30 16.99; O107 1.75 8.35 17.46; O108 2.53 5.84 17.49; O109 4.24 6.82 15.68; O110 4.36 7.71 18.19", "the settled product": "In31 2.33 5.40 13.26; Zn60 4.15 8.61 14.02; O61 3.78 8.12 15.94; Zn73 0.08 8.62 16.70; Zn75 1.77 10.26 14.93; Ga84 0.19 5.47 15.66; H99 1.77 10.46 17.27; O103 1.33 6.67 14.72; H104 0.90 7.43 14.29; Ru106 3.44 8.06 17.63; O107 1.82 9.60 16.77; O108 1.93 7.40 18.02; O109 4.51 6.88 18.19; O110 3.81 9.46 18.49"}}, {"sort": "addition of the face's O–H to its oxo ligand", "equation": "O–H* + RuO₄ → O–RuO₃(OH)* (path 2 of 2)", "reacting_bonds": {"where_the_path's_search_began": "at an OH bonded to one Ga, with that group's own hydrogen", "bonds_to_form": ["H102–O107", "Ru106–O66"], "bonds_to_break": ["O66–H102"]}, "outcome": "One saddle was found on the path.", "values": [{"quantity": "barrier, from the bound molecule to the highest saddle", "eV": {"r²SCAN+rVV10": 1.24, "HSE06-D3(BJ)": 1.63, "optB88-vdW": 1.21, "rev-vdW-DF2": 1.18, "r²SCAN+rVV10 on a finer k-mesh": 1.25}, "agreement": "The slab's 4 methods with dispersion span 0.45 eV, or 36% of r²SCAN+rVV10's value."}, {"quantity": "energy of the highest saddle, from the reactants apart", "eV": {"r²SCAN+rVV10": 0.33, "HSE06-D3(BJ)": 0.8, "optB88-vdW": 0.39, "rev-vdW-DF2": 0.54, "r²SCAN+rVV10 on a finer k-mesh": 0.34}, "agreement": "The slab's 4 methods with dispersion agree on the sign, and span 0.47 eV, or 142% of r²SCAN+rVV10's value."}, {"quantity": "reaction energy with all the products on the surface, from the reactants apart", "eV": {"r²SCAN+rVV10": -0.14, "HSE06-D3(BJ)": 0.35, "optB88-vdW": -0.04, "rev-vdW-DF2": 0.15, "r²SCAN+rVV10 on a finer k-mesh": -0.13}, "agreement": "The slab's 4 methods with dispersion disagree on the sign, and span 0.49 eV, or 350% of r²SCAN+rVV10's value."}], "notes": ["HSE06-D3(BJ)'s values are less sure, since the program warned of the saddle and the path's end (dispersion reference change, gap may close).", "optB88-vdW's values are less sure, since the program warned of the saddle and the path's end (changed order)."], "states": [{"state": "the saddle", "is": "a saddle", "energy_eV": 0.33, "lengths_Å": {"H102–O107": 1.19, "Ru106–O66": 2.08, "O66–H102": 1.24}, "angles_deg": {"O66–H102–O107": 132, "H102–O66–Ru106": 74}, "imaginary_wavenumber_per_cm": 1316, "bonded_neighbours_Å": {"O66": "H102 1.24, Ga81 1.82, Ru106 2.08", "H102": "O107 1.19, O66 1.24", "Ru106": "O108 1.67, O109 1.70, O110 1.75, O107 1.85, O66 2.08", "O107": "H102 1.19, Ru106 1.85"}, "bader_charges_e": {"O66": -1.15, "H102": 0.63, "Ru106": 2.38, "O107": -0.92, "sum over the atoms from the gas": -0.49}, "moments_muB": {"cell": 0.0, "Ru106": -0.17, "O109": -0.13}, "gap_eV": {"r²SCAN+rVV10": 0.04, "HSE06-D3(BJ)": 0.14}, "dipole_e_Å": -0.55, "other_bonds_since_the_reactants": "Ga70–O110 formed"}, {"state": "the path's end", "is": "a minimum", "energy_eV": -0.14, "lengths_Å": {"H102–O107": 0.97, "Ru106–O66": 1.91, "O66–H102": 1.99}, "bonded_neighbours_Å": {"O66": "Ga81 1.82, Ru106 1.91", "H102": "O107 0.97", "Ru106": "O108 1.67, O109 1.72, O110 1.79, O66 1.91, O107 1.95", "O107": "H102 0.97, Ru106 1.95"}, "bader_charges_e": {"O66": -1.06, "H102": 0.6, "Ru106": 2.36, "O107": -1.01, "sum over the atoms from the gas": -0.72}, "moments_muB": {"cell": 0.0, "O109": 0.31, "Ru106": 0.28, "O68": -0.15, "O50": -0.13}, "gap_eV": {"r²SCAN+rVV10": 0.02, "HSE06-D3(BJ)": 0.09}, "dipole_e_Å": -0.65, "other_bonds_since_the_reactants": "Ga70–O110 formed"}]}], "rates": {"about": "Rates are by transition-state theory, from each named method's energies on r²SCAN+rVV10's structures, with a value for each temperature. The spread is the range of the methods' logarithms. rev-vdW-DF2 and optB88-vdW are close kin, so their agreement shows little. Gases are ideal, with their translation, rigid rotation, symmetry number and spin. Calculated vibrations are r²SCAN+rVV10's harmonic ones, of the whole molecule and of the surface's light atoms that it engages. A small imaginary one counts as real, and any under 50 cm⁻¹ is raised to that. Estimated vibrations come from a rule of ours, which turns a gas's rigid motions into soft vibrations and is fitted to calculated ones, so their prefactors are only typical ones. On 919 calculated states, most of them outside that fit, it misses the free energy's thermal part by 12% on average (about 13-fold in a rate at 280 °C), and by far more with bulky ligands, so it's shifted to match a like calculated state where there is one. Every site is taken to cover 0.2 nm², to match the calculated one, to ignore its neighbours and to trap each molecule that strikes it while it's empty. Desorption follows from that by detailed balance. “At once” marks a constant over kT/h, about 10¹³ s⁻¹, where this theory fails and no spread is given. A reaction's rate is how fast an unreacted site is converted for good, if that were its only reaction. A product can fall back until its by-product leaves, or until a further step uses it up, which is assumed to take a second. Only the time that a site spends unreacted is counted, so a rate can exceed that step's. The rate includes the wait for a molecule, so it can't exceed the collisions, and methods that all reach that limit may still differ on the barrier. Tunnelling, other conformers and a weakly bound molecule's free gliding are left out, so the spread isn't the whole error. These are single steps on an ideal face, and not rates of growth.", "celsius": [150, 250, 350, 450], "gas_pressure_Pa": 10, "log10_collisions_with_a_site_per_second": [4.3, 4.3, 4.2, 4.2], "the_whole_molecule": {"vibrations": "calculated", "entropy_of_adsorption_J_per_mol_K_at_250_C_and_1_bar": -170, "desorption": {"log10_prefactor_per_second_at_250_C": 16.9, "arrhenius_activation_energy_eV_at_250_C": {"r²SCAN+rVV10": 0.81, "rev-vdW-DF2": 0.53, "optB88-vdW": 0.72, "HSE06-D3(BJ)": 0.73}, "log10_rate_constant_per_second": {"r²SCAN+rVV10": [7.2, 9.1, 10.3, 11.2], "rev-vdW-DF2": [10.5, 11.8, 12.6, 13.1], "optB88-vdW": [8.3, 10.0, 11.1, 11.9], "HSE06-D3(BJ)": [8.3, 9.9, 11.0, 11.8], "spread": [3.3, 2.7, 2.3, 1.9]}}, "log10_share_of_sites_taken_if_it_did_not_react": {"r²SCAN+rVV10": [-2.9, -4.8, -6.1, -7.0], "rev-vdW-DF2": [-6.2, -7.5, -8.4, -9.0], "optB88-vdW": [-4.0, -5.7, -6.9, -7.7], "HSE06-D3(BJ)": [-4.0, -5.7, -6.8, -7.6], "spread": [3.3, 2.7, 2.3, 2.0]}}, "reactions": [{"equation": "O–H* + RuO₄ → O–RuO₃(OH)* (path 1 of 2)", "note": "By r²SCAN+rVV10 at 350 °C its product mostly falls back, so its rate rests on the assumed further step, and would be higher if that is quicker.", "vibrations": "calculated", "over_its_transition_state_from_the_bound_molecule": {"log10_prefactor_per_second_at_250_C": 12.9, "arrhenius_activation_energy_eV_at_250_C": {"r²SCAN+rVV10": 1.48, "rev-vdW-DF2": 1.62, "optB88-vdW": 1.62, "HSE06-D3(BJ)": 2.01}, "log10_rate_constant_per_second": {"r²SCAN+rVV10": [-4.7, -1.4, 0.9, 2.6], "rev-vdW-DF2": [-6.4, -2.7, -0.2, 1.6], "optB88-vdW": [-6.4, -2.7, -0.2, 1.6], "HSE06-D3(BJ)": [-11.0, -6.4, -3.3, -1.1], "spread": [6.3, 5.0, 4.2, 3.7]}}, "log10_reverse_rate_constant_per_second": {"r²SCAN+rVV10": [-3.0, 0.0, 2.1, 3.6], "rev-vdW-DF2": [-3.6, -0.4, 1.7, 3.2], "optB88-vdW": [-3.4, -0.3, 1.8, 3.3], "HSE06-D3(BJ)": [-8.1, -4.1, -1.4, 0.6], "spread": [5.1, 4.1, 3.5, 3.0]}, "log10_rate_of_first_reaching_its_product_per_site_per_second": {"r²SCAN+rVV10": [-7.6, -6.2, -5.2, -4.4], "rev-vdW-DF2": [-12.6, -10.2, -8.5, -7.3], "optB88-vdW": [-10.4, -8.5, -7.1, -6.1], "HSE06-D3(BJ)": [-14.9, -12.1, -10.1, -8.7], "spread": [7.3, 5.9, 4.9, 4.3]}, "log10_rate_per_site_per_second_if_it_were_the_only_reaction": {"r²SCAN+rVV10": [-7.6, -6.5, -7.3, -8.0], "rev-vdW-DF2": [-12.6, -10.3, -10.2, -10.6], "optB88-vdW": [-10.4, -8.6, -8.9, -9.4], "HSE06-D3(BJ)": [-14.9, -12.1, -10.1, -9.4], "spread": [7.3, 5.6, 2.9, 2.6]}}, {"equation": "O–H* + RuO₄ → O–RuO₃(OH)* (path 2 of 2)", "note": "By r²SCAN+rVV10 at 150 °C its product mostly falls back, so its rate rests on the assumed further step, and would be higher if that is quicker.", "vibrations": "calculated and estimated", "over_its_transition_state_from_the_bound_molecule": {"log10_prefactor_per_second_at_250_C": 12.9, "log10_rate_constant_per_second": {"r²SCAN+rVV10": [-0.5, 2.0, 3.8, 5.1], "rev-vdW-DF2": [0.3, 2.7, 4.3, 5.5], "optB88-vdW": [-0.1, 2.4, 4.1, 5.3], "HSE06-D3(BJ)": [-5.2, -1.7, 0.6, 2.4], "spread": [5.5, 4.4, 3.7, 3.1]}}, "log10_rate_per_site_per_second_if_it_were_the_only_reaction": {"r²SCAN+rVV10": [-11.8, -12.0, -12.1, -12.2], "rev-vdW-DF2": [-15.4, -14.9, -14.5, -14.3], "optB88-vdW": [-13.1, -13.1, -13.0, -12.9], "HSE06-D3(BJ)": [-17.7, -16.7, -16.1, -15.6], "spread": [5.9, 4.7, 4.0, 3.4]}}]}, "run_times": ["placing of the adsorbate's starts, by geometry alone: 2 s on 4 vCPUs (AMD EPYC).", "relaxations with a learned potential, and not DFT, 2 runs (110 atoms): 2 to 12 s each on one shared H100.", "anneals by molecular dynamics, and relaxations with a learned potential, and not DFT, 3 runs (110 atoms): 27 to 66 s each on one shared H100.", "search for poses with the learned potential PET-MAD-S 1.6.0 and D3 (110 atoms): 1,516 s on 16 vCPUs (AMD EPYC).", "r²SCAN+rVV10 relaxation, with the learned potential PET-MAD choosing the steps, 12 runs (105 to 110 atoms): 35 to 1,463 s each on 16 vCPUs (AMD EPYC, Intel Xeon).", "r²SCAN+rVV10 single point, with a search for lower electronic states, 19 runs (105 to 110 atoms): 72 to 1,038 s each on 16 vCPUs (AMD EPYC, Intel Xeon).", "r²SCAN+rVV10 relaxation of a molecule in the DFT code, with the learned potential PET-MAD choosing the steps (5 atoms): 27 s on 8 vCPUs (AMD EPYC).", "r²SCAN+rVV10 single point of a molecule in the DFT code, with a search for lower electronic states, 2 runs (5 atoms): 30 to 35 s each on 8 vCPUs (AMD EPYC).", "search for the step's paths with the learned potential PET-MAD and D3(BJ) (110 atoms): 4,099 s on 16 vCPUs (AMD EPYC).", "first guesses at the step's saddles with the learned potential PET-MAD and D3(BJ) (110 atoms): 374 s on 16 vCPUs (AMD EPYC).", "searches for saddles and their ends with a learned potential, and not DFT, 3 runs (110 atoms): 16 to 90 s each on one shared H100.", "turning groups about their bonds, with no energies: 4 s on 4 vCPUs (AMD EPYC).", "checks of the proposed structures with the learned potential PET-MAD and D3(BJ) (110 atoms): 230 s on 8 vCPUs (AMD EPYC).", "r²SCAN+rVV10 search for saddles and their ends in the DFT code, with the learned potential PET-MAD choosing the steps, 3 runs (110 atoms): 1,883 to 10,543 s each on 32 vCPUs (Intel Xeon).", "rev-vdW-DF2 single point of a molecule in the DFT code, with a search for lower electronic states (5 atoms): 14 s on 8 vCPUs (AMD EPYC).", "optB88-vdW single point of a molecule in the DFT code, with a search for lower electronic states (5 atoms): 13 s on 8 vCPUs (AMD EPYC).", "HSE06-D3(BJ) single point of a molecule in the DFT code, with a search for lower electronic states (5 atoms): 16 s on 8 vCPUs (AMD EPYC).", "rev-vdW-DF2 single point, with a search for lower electronic states, 3 runs (105 to 110 atoms): 50 to 136 s each on 16 vCPUs (AMD EPYC, Intel Xeon).", "optB88-vdW single point, with a search for lower electronic states, 3 runs (105 to 110 atoms): 45 to 94 s each on 16 vCPUs (AMD EPYC, Intel Xeon).", "HSE06-D3(BJ) single point, with a search for lower electronic states, 3 runs (105 to 110 atoms): 206 to 812 s each on 16 vCPUs (AMD EPYC, Intel Xeon).", "rev-vdW-DF2 single points on 3 structures in the DFT code, with a search for lower electronic states, 2 runs (110 atoms): 356 to 1,014 s each on 16 vCPUs (Intel Xeon).", "optB88-vdW single points on 3 structures in the DFT code, with a search for lower electronic states, 2 runs (110 atoms): 272 to 4,192 s each on 16 vCPUs (AMD EPYC, Intel Xeon).", "HSE06-D3(BJ) single points on 3 structures in the DFT code, with a search for lower electronic states, 2 runs (110 atoms): 3,162 to 6,323 s each on 16 vCPUs (Intel Xeon).", "r²SCAN+rVV10 single points on 3 structures in the DFT code, with a search for lower electronic states, 2 runs (110 atoms): 1,098 to 1,911 s each on 16 vCPUs (AMD EPYC, Intel Xeon).", "r²SCAN+rVV10 force constants by finite differences in the DFT code, 6 runs (105 to 110 atoms): 188 to 1,365 s each on 16 vCPUs (AMD EPYC, Intel Xeon).", "r²SCAN+rVV10 force constants by finite differences in the DFT code (5 atoms): 96 s on 8 vCPUs (AMD EPYC)."]}